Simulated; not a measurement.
{"formula": "AgAu2Zn2", "space_group": "P4/mbm", "property": "orbital make-up of the electronic states", "method": {"name": "r²SCAN, with Löwdin's projections of the states", "program": "our DFT code", "known_error": "In our tests on 61 crystals, our DFT code and VASP agreed within 0.05 eV on a centre and 1 point on a share nine times in ten, but another choice of orbitals often changes a share by 10 to 60% of itself, and typically moves a centre by 0.1 eV, or by 0.3 for an early metal's d and 0.7 for a metal's p."}, "notes": ["Our DFT code projects the states on free atoms' orbitals, made orthogonal by Löwdin's method, and our own script averages over energy, so counts and shares are approximate.", "A shell's centre is the mean energy of the middle 80% of its filled states, over all its element's atoms, and its marks are the means around their 10% and 90% points. Its count includes its share of the bonds, so a formally empty shell has one too.", "In our tests against measurement (in arXiv:1505.05245 and arXiv:2007.11150), r²SCAN put the d states of Zn and Cd 1.6 to 3.2 eV too high.", "Energies are from the Fermi level, and states are counted down to −12 eV, or −17 for Zn 3d. A shell may have gaps between its marks, so its centre is a mean and needn't be a level. Weight in a distant band can pull a mark far out, and the centre too.", "Densities of states are of both spins, and are converged to about 5%, except beside narrow peaks and in dips. Those at the Fermi level are averaged over about 0.1 eV, so beside a steep edge they take in its tail.", "These states are calculated without spin–orbit coupling, which would split Au 5d."], "caution": "Some of these results are doubtful; see the notes after them.", "values": {"filled_shells": {"Ag 4d": {"electrons_per_atom": 9.9, "centre_eV": -4.63, "lower_mark_eV": -5.9, "upper_mark_eV": -3.6}, "Au 5d": {"electrons_per_atom": 9.8, "centre_eV": -5.1, "lower_mark_eV": -7.1, "upper_mark_eV": -3.6}, "Zn 3d": {"electrons_per_atom": 10.0, "centre_eV": -7.73, "lower_mark_eV": -8.1, "upper_mark_eV": -6.6}}, "states_at_the_fermi_level_per_eV_per_atom": 0.26, "mean_states_per_eV_per_atom_in_ranges_from_the_fermi_level": {"−1.5 to 0 eV": 0.28, "−0.3 to 0 eV": 0.25, "0 to 0.3 eV": 0.24, "0 to 1.5 eV": 0.21}, "shares_at_the_fermi_level_percent": {"Au 5d": 8, "Ag 4d": 3, "Zn 3d": 1, "the rest": 89}, "states_at_the_fermi_level_per_eV_per_atom_of_its_element": {"Ag 4d": 0.032, "Au 5d": 0.052, "Zn 3d": 0.005}}, "structure": {"cell": {"a": 7.492, "c": 2.957}, "sites": [["Ag", "2a", 0, 0, 0], ["Au", "4g", 0.1407, 0.6407, 0], ["Zn", "4h", 0.341, 0.841, 0.5]], "relaxed_in": "r²SCAN", "starting_structure": "a calculated one from the Alexandria database"}, "ground_state": {"method": "r²SCAN", "program": "our DFT code", "energy_above_hull_meV_per_atom": 30, "magnetic_order": "none"}, "notes_on_the_results": {"notes": ["Within 1.5 eV of the Fermi level the density of states, per eV and atom and averaged over about 0.1 eV, is highest (0.33) at −0.80 eV. Within 1.5 eV of the Fermi level it is lowest (0.18) at +0.75 eV.", "The rest of the states lies in shells that aren't named, such as most elements' outer s, or in no orbital, as between the atoms. At the Fermi level it is so large that the named shells are a poor description. Most metals' empty p shells aren't projected on, so their neighbours' counts and shares take in part of that weight."]}, "run_times": {"this_property": ["Our DFT code, r²SCAN single point with density of states (10 atoms, 300 k-points, 1,782-point k-mesh for the density of states): 54 s on 16 vCPUs (Intel Xeon)."]}}